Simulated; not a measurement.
{"formula": "La3Rh2", "space_group": "R-3", "property": "plasma frequency and Fermi velocity", "method": {"name": "r²SCAN", "program": "The DFT code and BoltzTraP2 26.3.1", "known_error": "In our tests on 28 metals, its plasma frequencies missed the measured ones by 13% in the median and were mostly too high, most of all in the magnets Fe and FeSn, at 1.7 and 2.6 times the measured."}, "notes": ["BoltzTraP2 interpolated the bands from 2314 irreducible k-points. The sums over the Fermi surface are at 300 K, without spin–orbit coupling. The plasma frequency is Drude's, unscreened. All electrons are taken to have one mean free path λ, which isn't calculated. Correlations that make electrons heavier are left out.", "These are the figures of the magnetic order that is given, and can change much with that order."], "caution": "The crystal's structure or ground state is in some doubt; see the notes after the results.", "values": {"plasma_frequency_eV": 1.97, "rms_fermi_velocity_1e5_m_per_s": 2.51, "resistivity_times_mean_free_path_1e-16_ohm_m2": 34.5, "lowest_plasma_frequency_eV": 1.85, "highest_plasma_frequency_eV": 2.18, "resistivity_times_mean_free_path_along_best_axis_1e-16_ohm_m2": 27.9, "resistivity_times_mean_free_path_along_worst_axis_1e-16_ohm_m2": 39.2, "spin_polarisation_of_current_percent": -6}, "structure": {"cell": {"a": 8.961, "c": 17.165}, "sites": [["La", "3a", 0, 0, 0], ["La", "6c", 0, 0, 0.2023], ["La", "18f", 0.0186, 0.2647, 0.593], ["Rh", "18f", 0.0196, 0.6141, 0.5709]], "relaxed_in": "r²SCAN", "starting_structure": "a calculated one from the Materials Project"}, "ground_state": {"method": "r²SCAN", "program": "dft", "energy_above_hull_meV_per_atom": 18, "magnetic_order": "ferromagnetic", "kind_of_order_is_decided_in_this_method": false}, "notes_on_the_results": {"notes": ["The plasma frequency is 1.85 eV in the ab plane and 2.18 along c, with a root mean square of 1.97.", "The resistivity times λ is 39.2 × 10⁻¹⁶ Ω m² in the ab plane and 27.9 along c, with a harmonic mean of 34.5.", "The mean plasma frequency is 1.35 eV for the majority spin and 1.43 eV for the minority spin, which add in squares. In these sums the two spins have 0.35 and 0.28 states per eV and atom, with root-mean-square velocities of 2.30 and 2.75 × 10⁵ m/s. With one relaxation time, the current's spin polarisation is 6%, in favour of the minority spin.", "The remaining notes are on the crystal's structure and ground state.", "The magnetic order is undecided, since the lowest states are too close to rank with confidence. DFT often gives a metal weak moments that the real one lacks, so this one's may not be real."]}, "run_times": {"this_property": ["r²SCAN single point with band energies, 2 runs (15 atoms, 324 k-points, spin-polarised): 7.9 min (bands at 40 k-points) and 8.6 min (bands at 112 k-points) on 4 vCPUs (Intel Xeon).", "r²SCAN single point with band energies, 13 runs (15 atoms, 324 k-points, spin-polarised): from 2.7 min (bands at 385 k-points) to 10 min (bands at 386 k-points) on 16 vCPUs (Intel Xeon), summing to 64 min.", "BoltzTraP2, band interpolation and Boltzmann transport, 5 runs (15 atoms, 18 bands): from 4 s (112 irreducible k-points) to 37 s (2,314 irreducible k-points) on 4 vCPUs, summing to 60 s.", "Together these used 18 vCPU-hours."]}}